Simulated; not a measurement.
{"formula": "MoCrNi6", "space_group": "Fmmm", "property": "magnetocrystalline anisotropy and orbital moments", "method": {"name": "r²SCAN with spin–orbit coupling, in the projected form, by second variation, summed by tetrahedra", "program": "dft", "known_error": "On 20 ferromagnetic metals in our tests, given their measured structures and orders, it had the measured easy direction for 16 and the anisotropy constant within a factor of two for 10, but another order can reverse its sign. r²SCAN has no unique form for spins that can tilt. On 60 random magnets with small cells, in the DFT code but with smearing, older PAW data and coarser k-meshes, the spin–orbit part in its multicollinear form, which we trust less, differed from the projected form's by a median of 21%, and had the other sign for 6. In the projected form, second variation came within 10% of self-consistent runs for 56 of the 58 of those that had both."}, "notes": ["In the calculated order, spins are opposed in all of the Cr–Cr pairs at 4.38 Å and in none at 5.04 Å. The real crystal's pattern can be another.", "The anisotropy is for 0 K, and includes the dipolar energy. We haven't tested the orbital moments against measurements.", "An element's sites are numbered as they come in the structure.", "The remaining notes are on the crystal's structure and ground state.", "r²SCAN puts the magnetic metals Cr, Fe and Co too low in energy beside many of their compounds, so one that has been made can seem unstable, most of all where that element is among its competing phases.", "r²SCAN can give a metal moments that are too large, or that the real one lacks, and can choose the wrong order."], "structure": {"cell": {"a": 5.039, "b": 7.164, "c": 10.023}, "sites": [["Mo", "4a", 0, 0, 0], ["Cr", "4b", 0, 0, 0.5], ["Ni", "8i", 0, 0, 0.2501], ["Ni", "16j", 0.25, 0.25, 0.1287]], "relaxed_in": "r²SCAN", "starting_structure": "a calculated one from the Alexandria database"}, "values": {"anisotropy_constant_MJ_per_m3": 0.29, "anisotropy_energy_meV_per_magnetic_atom": 0.16, "easy_axis": "a", "direction_is_clear_of_the_k_point_error": true, "orbital_moments_μB": {"spins along a": {"Mo": -0.005, "Cr": 0.014, "Ni1": 0.025}, "spins along c": {"Mo": 0.0, "Cr": -0.006, "Ni1": 0.035}}}, "ground_state": {"method": "r²SCAN", "program": "dft", "energy_above_hull_meV_per_atom": 70, "magnetic_order": "antiferromagnetic"}, "notes_on_the_results": {"notes": ["Spin–orbit coupling is added to the collinear state by second variation. In r²SCAN the spin moments within atomic spheres are Mo ±0.30, Cr ±2.33, Ni1 ±0.41 μB. The magnetic atoms are taken to be those of Cr.", "The easiest direction is a. Spins along c cost 0.165 meV per magnetic atom more, and along b, the hardest, 0.169. The barrier between the first two is K = 0.292 MJ/m³, to within about 0.048 from the k-points and how they are summed.", "In meV per magnetic atom, the energy along c less that along a is made of +0.253 from spin–orbit coupling in second variation with smearing, −0.054 from removing the smearing and −0.034 from the dipolar fields between the atoms (without a sample's shape). Half the change in each element's spin–orbit energy is Mo +0.225, Cr −0.046, Ni +0.081. That splits what two elements cause together equally between them, and would add up to the first part if second order were exact.", "Orbital moments are means over a site's atoms, projected on orthogonalised (Löwdin) atomic orbitals, in second variation, and positive where parallel to the atom's spin.", "The dipolar part is summed over the spin density of the run without spin–orbit coupling. It leaves out each atom's field on itself, taking an atom to be all the points that lie nearest to it. With touching spheres as the atoms, it would be −0.036 meV per magnetic atom, in place of −0.034.", "In its projected form, r²SCAN sees the spin density only along the direction that is being tested, so a tilt of the spins away from that direction has no exchange field.", "The finest k-mesh has 2,400 points. The directions' energies are summed on it by tetrahedra, which have no smearing but converge more slowly with the k-mesh. The density, the spin and orbital moments and the elements' shares have a Gaussian smearing of 0.1 eV. The PAW data and the cutoff, of 528 eV, are the defaults of the DFT code."]}, "run_times": {"this_property": ["r²SCAN single point (16 atoms, 300 k-points, spin-polarised): 1.7 min on 8 vCPUs (Intel Xeon).", "NumPy and SciPy, dipolar sum over the spin density: 11 s on 8 vCPUs (Intel Xeon).", "r²SCAN single point with force-theorem magnetic anisotropy, continued from the converged state (16 atoms, 300 k-points, 2,400-point k-mesh for the non-self-consistent bands, spin-polarised): 16 min on 8 vCPUs (Intel Xeon).", "Together these used 2.3 vCPU-hours."]}}